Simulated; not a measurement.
{"step": "CH2C(C)CH2* → CH2C(C)CH* + H*", "face": "Ru(10-11)", "about": "Part of a network of reactions for the thermal atomic layer deposition of Ru on itself. The slab was cut from the crystal at rev-vdW-DF2's lattice (a = 2.711, c = 4.276 Å), and is 6.5 Å thick, with its lowest 50% of atoms held. In rev-vdW-DF2 its surface energy is 10% above that of the lowest face that was tried, (0001). In rev-vdW-DF2's tests of this slab with Cl, CO and an adatom, a finer k-mesh than the energies' moved an energy of adsorption by up to 0.02 eV (1.0%), a wider cell (where the site was the same) by 0.008 eV (0.4%), and more held layers by 0.09 eV (4.8%), where the percentages are of those energies' mean size.", "method": "Plane-wave PAW DFT in our DFT code. rev-vdW-DF2 made the structures and vibrations, from starts that learned potentials proposed, and r²SCAN+rVV10, optB88-vdW and RPBE are single points on those structures. optB88-vdW is close kin to rev-vdW-DF2, so their agreement shows little, and RPBE has no dispersion, so it binds large fragments too weakly. A star marks what is adsorbed. Each fragment is alone in its cell on a clean face, where a film that grows is crowded and rough. Energies are electronic, with no zero-point energy unless they say so. The slab is Ru56, with its lowest 28 atoms held, in a cell of 0.93 nm² by 22.5 Å, with a dipole correction. Its k-mesh is 2×2 shifted for structures and 3×3 for energies, which are extrapolated from a Gaussian smearing of 0.2 eV. Each energy had a search for lower electronic states. rev-vdW-DF2's also tested for a magnet, and the other methods have spin only where it found one. Wavenumbers are with the slab held still, so by the reduced mass the stretch of a bond to one of its atoms is too low, by up to about half where that atom is much the lighter. Reactants and products are each at their lowest found, and apart, from runs that aren't among those timed here. Atoms count as bonded within 1.22 times the sum of their covalent radii plus 0.1 Å, and hollows of different stacking aren't told apart.", "search": "The learned potential PET-MAD began 18 scans and 40 guesses with the bonds half made, and refined the lowest, which it also tried at 24 other places. Another learned potential climbed from 32 copies of the lowest tops. DFT tried 2 of the lowest paths, and a lower one may exist. Moves between sites and conformers are taken to be faster than the step. One calculator jumped between all these structures, which is the likely cause of any warning on its trajectory's energy.", "known_errors": ["Against 15 barriers of small molecules on Ru, Rh, Ir and NiAl, derived from measurements (three are those of functionals that match molecular beams, one of them RPBE), the mean absolute error was 0.41 eV (46% of the mean size) in rev-vdW-DF2, 0.50 (55%) in r²SCAN+rVV10, 0.35 (39%) in optB88-vdW and 0.16 (18%) in RPBE. On average rev-vdW-DF2 put the 7 from the gas 0.56 eV (77%) too low, the 5 splittings on the surface 0.29 eV (31%) too low and the 3 recombinations 0.28 eV (22%) too high. In rev-vdW-DF2, 29 differences between them of over 0.2 eV (0.87 on average) were 58% off, and 86% had the right sign. So rev-vdW-DF2 missed our pass mark (0.2 eV and 25%, with differences under 50% off and 85% right in sign). RPBE met it. Trends between faces are barely tested. No measured case had a halogen, a precursor or a large ligand, or was on Mo or a silicide.", "A random 162 steps were searched again on PET-MAD alone, about three times as hard and from another seed. In rev-vdW-DF2 its top was over 0.1 eV lower (about 14% of a typical barrier) in 24, and that much higher in 11. Only 10 of the lower ones were converged saddles that lead to the products, and those were at most 0.5 eV lower.", "As a test of the program alone, VASP made r²SCAN+rVV10 single points on the same structures for 1099 steps of smaller fragments without spin. Its barriers differed from our DFT code's by a mean 0.004 eV (0.6% of their mean size), and by at most 0.03."], "outcome": "The top is a saddle that was converged on DFT's forces, with a negative curvature along its mode. DFT relaxations from its two sides gave the structures before and after it. Those could stop at 0.05 eV/Å, so either may be a shelf and no true minimum.", "top_above_the_reactants_eV": {"rev-vdW-DF2": 0.55, "r²SCAN+rVV10": 0.55, "optB88-vdW": 0.66, "RPBE": 0.71, "range": "0.16 eV, 26% of their mean size (0.11 eV without RPBE)"}, "reaction_energy_eV": {"rev-vdW-DF2": -0.15, "r²SCAN+rVV10": -0.22, "optB88-vdW": -0.02, "RPBE": 0.01, "range": "0.23 eV, of values near zero (0.20 eV without RPBE)", "signs": "too near zero to tell"}, "rates": {"about": "By transition-state theory, at kT/h over the highest in free energy of the top and the two sides, with no tunnelling, diffusion or count of equivalent paths. Where two fragments meet, a constant is per site, and is to be multiplied by both coverages. The adsorbate's atoms vibrate harmonically on a rigid slab, with imaginary modes and those under 50 cm⁻¹ raised to that, which understates the entropy of what is loosely bound.", "°C": [200, 300, 400], "forward": {"rev-vdW-DF2_zero_point_change_to_the_top_eV": -0.15, "rev-vdW-DF2_prefactor_over_the_top_at_300_°C_per_s": "4.8e+12", "log10_rate_constant_per_s": {"rev-vdW-DF2": [8.4, 9.2, 9.7], "r²SCAN+rVV10": [8.4, 9.2, 9.8], "optB88-vdW": [7.2, 8.2, 8.9], "RPBE": [6.7, 7.8, 8.6], "range": [1.7, 1.4, 1.2], "range_without_RPBE": [1.2, 1.0, 0.9]}}, "backward": {"rev-vdW-DF2_zero_point_change_to_the_top_eV": 0.0, "rev-vdW-DF2_prefactor_over_the_top_at_300_°C_per_s": "1.0e+13", "log10_rate_constant_per_s": {"rev-vdW-DF2": [5.5, 6.9, 7.8], "r²SCAN+rVV10": [4.8, 6.3, 7.3], "optB88-vdW": [5.7, 7.1, 8.0], "RPBE": [5.6, 6.9, 7.9], "range": [0.9, 0.8, 0.7], "range_without_RPBE": [0.9, 0.8, 0.7]}}}, "in_rev-vdW-DF2": {"apart": {"CH2C(C)CH2*": "C to 4 Ru; C to 2 Ru; C to 1 Ru (×2)", "CH2C(C)CH*": "C to 4 Ru; C to 1 Ru (×2); C to 2 Ru", "H*": "H to 3 Ru"}, "along_the_path": {"before": {"eV_against_the_top_on_the_structures_mesh": -0.46, "parting_C6–H8_Å": 1.13, "bonded": "C to 4 Ru; C to 1 Ru (×2); C to 2 Ru"}, "top": {"eV_against_the_top_on_the_structures_mesh": 0.0, "parting_C6–H8_Å": 1.63, "bonded": "C to 4 Ru; C to 1 Ru (×2); C to 2 Ru; H to 1 Ru"}, "after": {"eV_against_the_top_on_the_structures_mesh": -0.62, "parting_C6–H8_Å": 2.94, "bonded": "C to 4 Ru; C to 1 Ru (×2); C to 2 Ru; H to 2 Ru"}}, "at_the_top": {"bonds_to_the_slab_Å": {"C1–Ru(s)": [2.06, 2.1, 2.23, 2.25], "C2–Ru(s)": [2.19], "C3–Ru(s)": [2.25], "C6–Ru(s)": [2.12, 2.13], "H8–Ru(s)": [1.68]}, "own_bonds_Å": {"C1–C2": 1.46, "C2–C3": 1.43, "C3–H4": 1.09, "C3–H5": 1.09, "C2–C6": 1.5, "C6–H7": 1.1}, "bader_charge_e": -0.94, "bader_charges_e": {"C1": -0.57, "C2": -0.04, "C3": -0.13, "H4": 0.06, "H5": 0.04, "C6": -0.29, "H7": 0.06, "H8": -0.07}, "work_function_eV": {"clean": 5.2, "with_it": 4.7}, "d_band_centre_of_the_bonded_atoms_when_clean_eV": -1.38, "largest_move_of_a_slab_atom_Å": 0.13, "wavenumbers_cm-1": "877i 170 218 274 315 375 439 500 515 546 622 723 831 858 881 962 1076 1181 1261 1408 1788 2999 3019 3110", "structure_Å": "C1 0.00 0.00 0.87; C2 1.17 -0.32 1.69; C3 1.42 -1.68 2.04; H4 0.57 -2.31 2.32; H5 2.37 -1.92 2.51; C6 2.24 0.72 1.55; H7 2.39 1.42 2.38; H8 3.66 -0.04 1.77; Ru(s) 1.37 1.37 -0.27; Ru(s) 1.35 -1.42 -0.19; Ru(s) -1.31 1.37 0.05; Ru(s) -1.34 -1.38 0.04; Ru(s) 3.62 0.04 0.10"}}, "run_times": ["a search for a fragment's poses with the learned potential PET-MAD (64 atoms): 290 s on 16 vCPUs (Intel Xeon).", "a search for a step's saddles with the learned potential PET-MAD (64 atoms): 462 s on 16 vCPUs (Intel Xeon).", "rev-vdW-DF2 search for a saddle and its ends in our DFT code, with the learned potential PET-MAD choosing the steps (64 atoms): 902 s on 16 vCPUs (Intel Xeon).", "rev-vdW-DF2 relaxation of a slab in our DFT code (56 atoms): 27 s on 16 vCPUs (AMD EPYC).", "rev-vdW-DF2 single point on a slab in our DFT code, with a search for lower electronic states, 3 runs (56 to 64 atoms): 19 to 256 s each on 16 vCPUs (AMD EPYC).", "r²SCAN+rVV10 single point on a slab in our DFT code, with a search for lower electronic states, 2 runs (56 to 64 atoms): 111 to 134 s each on 16 vCPUs (AMD EPYC).", "optB88-vdW single point on a slab in our DFT code, with a search for lower electronic states, 2 runs (56 to 64 atoms): 41 to 45 s each on 16 vCPUs (AMD EPYC).", "RPBE single point on a slab in our DFT code, with a search for lower electronic states, 2 runs (56 to 64 atoms): 65 to 87 s each on 16 vCPUs (Intel Xeon).", "searches for saddles and their ends with a learned potential, and not DFT (64 atoms): 22 s on one shared H100.", "rev-vdW-DF2 force constants of an adsorbate by finite differences in our DFT code, 2 runs (64 atoms): 250 to 1,017 s each on 16 vCPUs (AMD EPYC, Intel Xeon)."]}